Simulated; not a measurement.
{"film": "amorphous In–Ga oxide (In:Ga = 1:1)", "defect": "one added H", "method": "Plane-wave PAW DFT in VASP 6.6.1, with the potentials In_d, Ga_d_GW, Zn, O and H, at 450 eV, in a periodic amorphous cell of about 72 metal atoms, made self-consistent at the one k-point (¼, ¼, ¼). Each run begins with a rough one in PBEsol, which in a charged cell gives a BRMIX warning, as it starts from neutral atoms. Every run is a single point at a structure that r²SCAN relaxed in our DFT code, in a cell that a learned potential had quenched. A defect's structure is a minimum from a search about one site. It needn't be the lowest there, nor its charge the stable one. The cell has one defect for about 100 O, and a uniform background cancels any charge. Its O are matched to the perfect film's by the least movement, which also names any vacant site, and a distance from the defect is from the nearest of that site and its H. r²SCAN and LAK are meta-GGAs, and HSE06 is a screened hybrid. A shift is a core electron's binding energy, as XPS sees it, less its element's mean in the perfect cell. An initial-state shift has no hole, and is that of the depth of r²SCAN's 1s level, for the metals too. A shift with the hole comes from the cost in total energy of taking an electron from one atom's O 1s, In 3d, Ga 2p or Zn 2p shell and out of the cell, while the valence electrons relax, without spin, and the atoms and the other core electrons are held. That cost less the 1s level's depth is set against its mean over eight O, or two atoms of that metal, drawn at random from the perfect cell, and the difference is added to the initial-state shift. A defect's cell is aligned with the perfect one on the levels of the half of the atoms that lie furthest from the defect. The atoms described are any hydroxyl's O, the nearest metal to any H on metal and, where electrons are trapped, the nearby metal or pair of metals whose spheres gain most s electrons in r²SCAN. Beside an H, those must also match the metals that hold the electrons in our DFT code. If that leaves no O or no metal, the most changed one is added, which is that within 4 Å whose 1s level the defect moves most, up or down. In, Ga and Zn count as bonded to O within 2.65, 2.35 and 2.5 Å, and to H within 2.45, 2.2 and 2.25, and H to O within 1.3.", "film's_making": "The film is modelled by 8 cubic, periodic and stoichiometric cells of 180 atoms, with no surface and no hydrogen of their own. A learned potential cooled each from a melt, at 10 K/ps from 1,900 to 700 K, at no pressure. r²SCAN relaxed the cells to zero pressure, though a cube keeps a shear stress of about 1 GPa, and aged them: it put a vacancy (neutral, and +2) or a proton at each O, or a hydride beside each metal atom, relaxed, undid that and relaxed again, and kept any form that was over 0.04 eV lower with no O–O or metal–metal bond. A wider search can still find lower ones. A sputtered or ALD film isn't made so, and its structure may differ.", "known_errors": "An initial-state shift can have the wrong sign beside a defect: in our first 450 or so defects, r²SCAN's hole added 0.4 to 1.0 eV at a hydroxyl, and took 0.3 to 1.0 eV from a metal with trapped electrons, 0.2 ± 0.1 from a hydride's metal and 0.1 ± 0.2 from an O beside a vacancy. Beside a charged defect that was alone, with no free carriers, the shifts would be roughly 0.2 eV higher for each positive charge and lower for each negative one, which can be 100% of them, and that isn't added. The few drawn atoms leave the zero of the shifts with a hole unsure by about 0.04 eV, or 8% of a shift of 0.5 eV. In five defects' cells, a cutoff of 600 eV or four k-points moved r²SCAN's shifts by at most 0.01 eV, or 2% of their mean size. Between gases, such shifts were within about 5% of those of PySCF with all electrons, though each metal had only two or three gases. No larger cell was tried, and no second code has repeated a film.", "lab_check": "Against hydroxyls' measured O 1s shifts in eight crystalline hydroxides and oxyhydroxides, r²SCAN's were 14% (0.16 eV) off on average, mostly too small, which passes our bar of 25%. LAK's and HSE06's were 12% off. In amorphous InGaZnO₄, ZnGa₂O₄ and ZnAl₂O₄, seven separations of O 1s from a metal's line, less the same in that metal's own oxide, were 92% (0.23 eV) off in r²SCAN, which misses that bar, though the sources themselves scatter by 0.1 to 0.3 eV. The shifts of metal–metal bonds in GaSe and InSe had the right sign and were 33% too small, but are too few for a test. No shift at a vacancy or a hydride was checked.", "series": "XPS shifts: added H atoms in amorphous In–Ga oxide (In:Ga = 1:1)", "cell": {"name": "cell 1, site 78", "atoms_with_no_defect": "In36 Ga36 O108", "side_Å": 13.14, "film's_density_g/cm³": 6.02}, "charge": "+1", "hydrogen_is": "a hydroxyl", "atoms_within_4_Å_of_the_defect_or_described_below,_by_their_numbers_in_this_cell,_xyz_in_Å": "H 180: 0.00 0.00 0.00; O 130: -0.83 0.54 0.05; O 79: 0.80 -1.51 -0.48; Ga 37: -1.71 0.39 -1.67; In 9: -1.41 0.45 2.09; In 19: -0.94 -2.40 0.37; O 154: -0.38 -1.42 2.23; O 81: 2.31 0.04 1.50; In 32: 1.44 -0.84 -2.34; O 103: -2.09 -1.63 -1.38; O 95: -0.42 0.07 -2.98; O 176: 0.11 1.75 2.64; In 5: 2.51 -1.91 0.62; O 78: 2.03 1.25 -2.55; O 87: -1.55 2.31 -2.31; O 122: -3.48 0.51 -1.25; Ga 57: 3.66 0.68 0.44; Ga 36: 1.80 0.75 3.21; O 85: 3.62 -0.73 -0.79; Ga 43: 0.35 3.38 1.67; O 178: 2.04 3.11 1.18; In 6: 0.32 2.06 -3.38; O 155: -1.20 3.72 0.76", "about_this_form": ["A wider search in r²SCAN has since found a lower form at this site and charge."], "atoms": [{"line": "O 1s of atom 130", "is": "a hydroxyl's O", "neighbours_(and_how_many_O_each_metal_has)": "Ga at 1.93 Å (5 O), In at 2.12 Å (5 O); H at 0.993 Å", "from_the_defect_Å": 0.99, "in_the_perfect_film": "Ga at 1.85 Å (5 O), In at 2.01 Å (5 O), In at 2.25 Å (6 O)", "moved_from_there_Å": 0.53, "initial-state_shift_in_r²SCAN_eV": 1.02, "of_which_the_change_from_the_perfect_film_eV": 1.49, "shift_with_the_hole_eV": {"r²SCAN": 1.67, "LAK": 1.83, "HSE06": 1.7}}, {"line": "In 3d of atom 9", "is": "the most changed metal within 4 Å", "neighbours": "O at 2.06, 2.07, 2.12, 2.14 and 2.34 Å; nearest metal Ga at 3.19 Å", "from_the_defect_Å": 2.56, "in_the_perfect_film": "O at 2.01, 2.07, 2.08, 2.14 and 2.44 Å; nearest metal Ga at 3.15 Å", "moved_from_there_Å": 0.05, "initial-state_shift_in_r²SCAN_eV": 0.76, "of_which_the_change_from_the_perfect_film_eV": 0.54, "shift_with_the_hole_eV": {"r²SCAN": 0.73, "LAK": 0.77, "HSE06": 0.78}}], "other_atoms_within_4_Å": {"columns": "the atom (and its neighbours), its distance from the defect in Å, its initial-state shift in r²SCAN, and the change in that from the perfect film, in eV", "rows": ["O 79 (In3) 1.77 -0.23 0.40", "Ga 37 (5 O) 2.42 0.06 0.37", "In 19 (5 O, was 6 O) 2.60 0.08 0.50", "O 154 (In2Ga) 2.67 0.02 0.46", "O 81 (InGa2) 2.76 0.00 0.02", "In 32 (5 O) 2.87 -0.28 0.09", "O 103 (InGa3) 2.99 0.11 0.37", "O 95 (In3Ga) 3.01 0.02 0.09", "O 176 (In2Ga2) 3.17 1.02 0.05", "In 5 (5 O) 3.21 -0.03 0.19", "O 78 (In3) 3.49 -0.03 0.02", "O 87 (In3Ga) 3.61 0.14 0.04", "O 122 (InGa2) 3.74 -0.22 0.15", "Ga 57 (4 O) 3.75 0.05 0.02", "Ga 36 (5 O) 3.76 0.39 -0.01", "O 85 (InGa2) 3.77 0.08 0.07", "Ga 43 (4 O) 3.79 0.46 0.03", "O 178 (InGa2) 3.90 0.43 0.01", "In 6 (5 O) 3.98 -0.07 0.01", "O 155 (InGa2) 3.98 0.79 0.01"]}, "initial-state_shifts_in_r²SCAN_of_the_cell's_107_O_other_than_a_hydroxyl's": {"mean_change_from_the_perfect_film_of_the_12_within_4_Å_eV": 0.14, "greatest_eV": {"here": 1.06, "at_the_same_sites_in_the_perfect_film": 0.97}, "number_over_+0.8_eV": {"here": 2, "at_the_same_sites_in_the_perfect_film": 2}}, "rough_addition_to_the_shifts_beside_the_defect_if_it_were_alone,_with_no_background_or_free_carriers,_as_a_point_charge_in_the_film's_calculated_static_permittivity_eV": 0.2, "mean_seconds_for_one_hole_on_16_vCPUs,_with_the_last_two_starting_from_r²SCAN's_orbitals": {"the start in PBEsol": 202, "r²SCAN": 322, "LAK": 451, "HSE06": 1986}, "run_times": ["r²SCAN ground state, with core levels and field gradients, in VASP, 2 runs (180 to 181 atoms): 832 to 892 s each on 16 vCPUs (AMD EPYC).", "single points with a core hole in r²SCAN, then LAK, then HSE06, in VASP, 2 runs (181 atoms): 2,873 to 3,053 s each on 16 vCPUs (AMD EPYC, Intel Xeon).", "LAK ground state, with core levels and field gradients, in VASP (181 atoms): 789 s on 16 vCPUs (Intel Xeon).", "HSE06 ground state, with core levels and field gradients, in VASP (181 atoms): 3,157 s on 16 vCPUs (AMD EPYC)."]}